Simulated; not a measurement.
{"formula": "NaVSi2O6", "space_group": "C2/c", "property": "dielectric response", "method": {"name": "r²SCAN+U (U = 1 eV on V) finite displacements for the vibrations and the Born charges, by forces and Berry phases, and HSE06 perturbation theory for the electronic permittivity, at 0 K, in its magnetic order", "program": "dft", "known_error": "In our tests of this method on magnetic insulators in which HSE06 gave a value, most of them with a U, the electronic permittivity was typically 5% from the measured one (12 crystals, whose mean errors reached 10%), and the static one typically 7% (15, many measured at room temperature, whose mean errors reached 21%)."}, "notes": ["Perturbation theory here doesn't take r²SCAN with spin, so the electronic permittivity is HSE06's, on the same structure.", "The indices and the reflectance, at normal incidence, hold well below the gap and above the vibrations, and the polarisability is by Clausius and Mossotti's relation. A single permittivity is a mean over directions, and the single index and the reflectance follow from the mean electronic permittivity. The principal indices are listed lowest first, and the birefringence is their spread.", "Tensors have x along a and y in the plane of a and b, and a Born tensor is that of the atom at its site's listed position, with a row for each direction of the field. An element's sites are numbered in the structure's order.", "The listed frequencies are harmonic, at Γ and transverse, with each degenerate set given once. Stability away from Γ wasn't calculated.", "The remaining notes are on the crystal's structure and ground state.", "In our tests on oxides, the gap in r²SCAN with a U missed measured ones by 0.5 eV on average, and was about as often too wide as too narrow.", "r²SCAN+U can choose the wrong magnetic order, or give one to a crystal that really has none."], "structure": {"cell": {"a": 9.657, "b": 8.72, "c": 5.303, "beta": 106.69}, "sites": [["Na", "4e", 0, 0.199, 0.25], ["V", "4e", 0, 0.5935, 0.25], ["Si", "8f", 0.2078, 0.091, 0.7581], ["O", "8f", 0.1165, 0.4189, 0.1479], ["O", "8f", 0.1372, 0.2573, 0.6904], ["O", "8f", 0.1475, 0.01, 0.9852]], "relaxed_in": "r²SCAN+U (U = 1 eV on V)", "starting_structure": "a measured one from the Crystallography Open Database"}, "values": {"static_permittivity": 7.82, "electronic_permittivity": 3.07, "ionic_permittivity": 4.75, "refractive_index": 1.75, "principal_refractive_indices": [1.718, 1.768, 1.771], "birefringence": 0.054, "reflectance_below_the_gap": 0.075, "electronic_polarisability_Å3_per_formula_unit": 10.4, "static_permittivity_tensor": [[8.93, 0, -0.58], [0, 7.97, 0], [-0.58, 0, 6.56]], "electronic_permittivity_tensor": [[3.12, 0, -0.01], [0, 3.14, 0], [-0.01, 0, 2.95]], "born_charges_e": [{"site": "Na", "mean": 1.1, "tensor": [[1.07, 0, -0.04], [0, 1.13, 0], [0, 0, 1.11]]}, {"site": "V", "mean": 3.49, "tensor": [[3.82, 0, -0.32], [0, 3.83, 0], [-0.25, 0, 2.82]]}, {"site": "Si", "mean": 3.55, "tensor": [[3.54, -0.77, 0.16], [-0.55, 3.6, -0.31], [0.05, 0, 3.49]]}, {"site": "O1", "mean": -1.94, "tensor": [[-2.31, 0.58, -0.25], [0.57, -1.65, -0.21], [-0.2, -0.22, -1.87]]}, {"site": "O2", "mean": -2.02, "tensor": [[-2.11, 1.13, 0.01], [1.06, -2.7, 0.11], [0.04, 0.03, -1.26]]}, {"site": "O3", "mean": -1.87, "tensor": [[-1.56, -0.24, 0.25], [-0.19, -1.73, 0.71], [0.23, 0.73, -2.33]]}], "infrared_active_frequencies_cm-1": [131, 158, 206, 228, 242, 258, 282, 294, 302, 321, 384, 386, 396, 407, 477, 481, 503, 546, 550, 637, 733, 890, 901, 960, 1001, 1008, 1039], "permittivity_that_each_adds": [0.37, 0.07, 0.25, 0.27, 0.08, 0.07, 0.55, 0.01, 0.33, 0.02, 0.08, 0.09, 0.26, 0.23, 0.64, 0.27, 0.01, 0.14, 0.07, 0.07, 0.01, 0.01, 0.29, 0.22, 0.24, 0.07, 0.05], "other_optical_frequencies_cm-1": [118, 135, 159, 183, 183, 203, 223, 223, 279, 285, 312, 322, 338, 354, 363, 384, 397, 472, 503, 522, 551, 563, 674, 758, 870, 955, 965, 975, 1028, 1045], "highest_polar_longitudinal_frequency_cm-1": 1165}, "measured": ["Measured: highest zone-centre phonon 1042 cm⁻¹ (powder, 295 K, Raman scattering)."], "ground_state": {"method": "r²SCAN+U", "program": "dft", "energy_above_hull_meV_per_atom": 0, "magnetic_order": "antiferromagnetic"}, "notes_on_the_results": {"notes": ["Of the 4.75 that the ions add to the mean permittivity, 0.64 comes from the vibration at 477 cm⁻¹ (kinetic energy 75% O, 14% V and 11% Si) and 0.55 from that at 282 cm⁻¹ (47% O, 36% V and 15% Si). The lowest vibration that adds 0.1 or more is at 131 cm⁻¹ (65% Na and 26% O), and adds 0.37. The polar vibrations' mean frequency, weighted by what each adds and taken over inverse squares, is 284 cm⁻¹.", "The lowest optical vibration's kinetic energy is 78% Na and 11% Si, and the highest one's 88% O and 12% Si.", "The structure's symmetry forbids piezoelectricity.", "For comparison, the crystal was relaxed again and calculated wholly in PBEsol, with a U of 2.4 eV on V. Its volume there is 0.3% larger. Its gap on the k-mesh is then 1.76 eV. That gives a mean electronic permittivity of 3.44 and a static one of 8.50, with the lowest vibration at 114 cm⁻¹. That relaxation, and any run in PBEsol with phonons or Berry phases, count in this record's times, but not in its values."]}, "run_times": {"this_property": ["r²SCAN+U finite-difference Γ-point phonons with their ground state (20 atoms, 75 k-points, spin-polarised): 12 min on 16 vCPUs (AMD EPYC).", "r²SCAN+U single point with Berry-phase polarisation, 31 runs (20 atoms, 150 k-points, spin-polarised): 22 to 56 s each on 16 vCPUs (AMD EPYC), summing to 19 min.", "HSE06 single point (20 atoms, 24 k-points, spin-polarised): 4.5 min on 16 vCPUs (AMD EPYC).", "HSE06 DFPT permittivity and Born charges with their ground state (20 atoms, 24 k-points, further k-points of its own for the field's response, spin-polarised): 3.9 min on 32 vCPUs (AMD EPYC).", "PBEsol+U single point, 4 runs (20 atoms, spin-polarised): from 13 s (30 k-points, light settings) to 19 s (45 k-points) on 4 vCPUs (AMD EPYC), summing to 62 s.", "PBEsol+U single point (20 atoms, 175 k-points, spin-polarised): 18 s on 16 vCPUs (AMD EPYC).", "PBEsol+U search for the lowest filling of the orbitals, 2 runs (20 atoms, 12 k-points, spin-polarised, light settings): 8 to 41 s each on 4 vCPUs (AMD EPYC).", "PBEsol+U relaxation (20 atoms, 45 k-points, spin-polarised, 5 steps): 14 s on 16 vCPUs (AMD EPYC).", "PBEsol+U single point with band energies, 2 runs (20 atoms, 175 k-points, spin-polarised): 29 s (bands at 43 k-points) and 33 s (bands at 107 k-points) on 16 vCPUs (AMD EPYC).", "PBEsol+U DFPT Γ-point phonons, permittivity and Born charges with their ground state (20 atoms, 75 k-points, 144-point k-mesh for the field's response in a reduced basis, spin-polarised): 22 min on 16 vCPUs (AMD EPYC).", "Together these used 18 vCPU-hours."]}}